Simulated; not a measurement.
{"material": "amorphous Ge₃₇Te₆₃", "family": "selector and phase-change alloys", "design": {"base": "Ge", "second": "Te", "second_percent": 63, "third": null, "third_percent": 0, "fourth": null, "fourth_percent": 0}, "nominal_atomic_percent": {"Ge": 37.0, "Te": 63.0}, "method": "One cell of this glass, which learned potentials quenched from the melt and DFT then relaxed. One cell's values scatter about the glass's. The melts were cooled under a load, which was chosen to bring six trial glasses near their measured densities. So fast a quench leaves more disorder than a real glass has, and the composition may really crystallise or unmix. VASP then calculated the cells in r²SCAN+rVV10 at one k-point, without spin. A cell counts as relaxed if no force is over 0.15 eV/Å. A learned potential proposes how the ions follow a strain or a field, and directions in which it slides are pinned. That can leave one cell's modulus a fifth too high. The moduli are Voigt's averages, an upper bound. Neighbours are counted within 0.4 Å of the sum of their covalent radii but not across four-membered rings, and their means are over the atoms. The mean bond length averages each kind of bond's median. The formation energy is from the elements' crystals and molecules, whose runs had their own cutoff and k-meshes, with no correction. The electrons' responses are plain r²SCAN's. The spectrum is of independent electrons on a finer mesh, with the empty bands raised by HSE06's shift. Tauc's line is fitted where α is 100,000 to 400,000 per cm. The index is at 1550 nm, from that spectrum alone. The index leaves out the defects' absorption, below the Tauc gap or under 0.25 eV in r²SCAN. A nearly gapless cell's index can be a fifth from the others'.", "check_against_measurements": {"summary": "Against measurements on chalcogenide films and glasses, this method's mean error, and its root-mean-square error in a change, were: density 3% low and 4% (32 cases, and 1 with no value); Young's modulus 14% low and 20% (32 cases); index 7% high and 11% (18 cases); dielectric constant κ 4% high and 24% (8 cases, and 2 with no value); Tauc gap 22% low and 29% (27 cases). Over amorphous materials of all sorts, they were 1% high and 2% for 50 bond lengths, and 1% high and 13% for 53 coordination numbers. Between like materials the Tauc gap did no better than predicting no change. There were too few cases to judge dielectric constant κ. No formation energy or thermal conductivity was compared.", "properties": {"density": {"bar": "met", "least_change_taken_as_resolved": "10%"}, "Young's modulus": {"bar": "missed, with an error in a change of 20%, against a bar of 13% and 44% for predicting no change", "least_change_taken_as_resolved": "22%"}, "refractive index": {"bar": "missed, with an error in a change of 11%, against a bar of 3.5% and 22% for predicting no change", "least_change_taken_as_resolved": "13%"}, "mean bond length": {"bar": "missed, with an error in a change of 2.7% among films, against a bar of 2% and 22% for predicting no change", "least_change_taken_as_resolved": "4%"}, "mean coordination number": {"bar": "missed, with an error in a change of 13% (15% among films), against a bar of 10% and 69% for predicting no change", "least_change_taken_as_resolved": "17%"}}, "failed": {"Tauc gap, between like materials": "an error in a change of 29%, against a bar of 9% and 24% for predicting no change"}}, "atoms_in_the_cell": {"Ge": 37, "Te": 63}, "density_g_per_cm3": 5.388, "youngs_modulus_gpa": 23.129, "mean_coordination": 2.84, "mean_bond_length_angstrom": 2.708, "formation_energy_ev_per_atom": 0.058, "static_dielectric_constant": 28.211, "refractive_index": 4.625, "tauc_gap_ev": 0.515, "bulk_modulus_gpa": 17.998, "shear_modulus_gpa": 8.994, "electronic_dielectric_constant": 16.774, "hse06_gap_between_levels_at_gamma_ev": 0.945, "failures": [], "structure_from_the_learned_potential": {"cubic_cell_side_angstrom": 14.702, "positions_angstrom": {"Ge": [[13.16, 0.674, 7.554], [9.918, 4.572, 10.782], [10.313, 0.752, 5.932], [14.343, 14.654, 2.475], [7.38, 6.935, 14.601], [9.244, 13.072, 11.882], [4.652, 3.63, 9.236], [13.353, 3.273, 5.137], [2.053, 10.519, 1.52], [0.8, 8.476, 8.503], [11.148, 0.475, 13.748], [8.015, 14.638, 6.368], [2.882, 0.717, 11.899], [9.229, 3.466, 3.175], [5.93, 9.266, 1.623], [10.651, 11.426, 4.787], [14.361, 7.42, 6.177], [7.807, 10.552, 7.109], [12.625, 13.185, 14.37], [1.706, 6.094, 12.245], [12.545, 5.932, 2.734], [2.878, 11.924, 9.377], [6.095, 12.425, 0.054], [4.477, 4.192, 13.434], [14.389, 10.964, 11.51], [6.71, 3.392, 6.149], [4.708, 8.631, 9.31], [8.802, 8.674, 11.278], [2.371, 13.83, 0.437], [2.577, 3.112, 5.914], [3.387, 8.211, 5.365], [4.664, 3.989, 3.087], [12.503, 7.151, 10.634], [14.648, 14.652, 9.354], [9.464, 7.944, 5.193], [0.329, 9.222, 3.037], [1.327, 5.198, 0.773]], "Te": [[13.013, 8.24, 1.588], [0.242, 0.409, 14.365], [13.195, 13.303, 11.031], [10.671, 11.526, 13.317], [1.915, 10.343, 6.171], [6.94, 7.5, 8.19], [10.308, 5.249, 1.591], [8.806, 4.73, 5.419], [11.492, 13.439, 7.128], [3.523, 1.42, 7.792], [1.51, 3.669, 13.308], [1.807, 12.945, 2.854], [1.066, 12.925, 7.806], [4.363, 13.719, 10.433], [8.238, 11.887, 9.8], [6.975, 7.025, 2.492], [6.95, 3.121, 1.828], [9.612, 8.181, 13.855], [3.757, 5.954, 1.538], [11.45, 2.696, 7.373], [4.201, 6.117, 11.492], [12.437, 2.676, 14.107], [0.449, 4.387, 6.81], [7.623, 6.236, 11.042], [6.619, 10.195, 11.861], [5.748, 14.0, 2.116], [13.816, 10.036, 5.25], [5.971, 1.084, 5.205], [7.598, 0.021, 8.943], [14.64, 0.798, 5.399], [2.061, 9.895, 10.909], [4.188, 10.242, 3.239], [7.436, 4.578, 13.549], [11.005, 6.111, 8.808], [12.334, 12.867, 2.285], [6.723, 8.593, 5.517], [2.784, 2.127, 3.467], [5.247, 8.431, 13.851], [1.481, 2.041, 9.871], [14.311, 3.995, 2.462], [8.994, 0.3, 0.599], [4.645, 4.99, 5.658], [10.421, 9.738, 6.992], [12.099, 6.237, 5.282], [4.562, 10.858, 7.661], [4.208, 1.019, 0.61], [7.933, 10.881, 1.264], [14.299, 10.976, 14.113], [0.523, 7.427, 14.23], [7.229, 14.297, 13.166], [12.788, 3.42, 11.478], [1.298, 6.962, 4.107], [5.1, 2.254, 11.536], [0.152, 6.123, 10.063], [7.272, 3.082, 8.657], [10.71, 1.227, 3.31], [11.38, 5.961, 12.753], [3.657, 11.886, 13.866], [10.409, 0.627, 11.26], [2.978, 6.979, 7.957], [9.999, 9.42, 3.017], [12.519, 9.684, 10.185], [7.935, 12.416, 4.984]]}}, "structure_relaxed_by_dft": {"cubic_cell_side_angstrom": 14.897, "positions_angstrom": {"Ge": [[13.483, 0.607, 7.618], [9.797, 4.859, 10.657], [10.61, 0.91, 6.05], [14.477, 14.647, 2.239], [7.492, 7.004, 14.872], [9.188, 13.413, 11.881], [4.345, 3.507, 9.227], [13.661, 3.298, 5.243], [2.095, 10.623, 1.492], [0.851, 8.533, 8.63], [11.312, 0.38, 13.856], [8.276, 0.196, 6.375], [2.944, 0.631, 12.228], [9.496, 3.486, 3.161], [6.108, 9.456, 1.702], [11.094, 11.675, 4.951], [14.548, 7.513, 6.297], [8.086, 10.984, 7.141], [12.363, 12.996, 14.339], [1.652, 6.116, 12.391], [12.786, 6.08, 2.793], [2.914, 12.1, 9.601], [6.276, 12.582, 0.057], [4.38, 4.131, 13.625], [14.484, 11.039, 11.633], [6.808, 3.563, 6.062], [4.808, 8.633, 9.496], [8.935, 8.907, 11.547], [2.575, 14.015, 0.508], [2.732, 3.007, 6.012], [3.506, 8.203, 5.541], [4.439, 3.741, 2.892], [12.7, 7.114, 10.781], [14.864, 14.785, 9.562], [9.53, 8.203, 5.412], [0.468, 9.318, 3.143], [1.236, 5.374, 0.696]], "Te": [[13.309, 8.382, 1.671], [0.449, 0.243, 14.516], [13.234, 13.31, 10.983], [10.355, 11.622, 13.34], [2.063, 10.38, 6.401], [7.088, 7.703, 8.279], [10.563, 5.378, 1.659], [8.989, 4.792, 5.42], [11.55, 13.757, 7.41], [3.752, 1.335, 7.694], [1.456, 3.721, 13.528], [1.78, 13.03, 2.854], [1.143, 13.093, 7.965], [4.377, 13.971, 10.565], [8.156, 12.292, 9.76], [7.064, 7.164, 2.565], [7.097, 3.444, 1.802], [9.656, 8.246, 14.086], [3.664, 5.944, 1.513], [11.899, 2.76, 7.474], [4.19, 6.17, 11.803], [12.675, 2.475, 14.506], [0.629, 4.276, 6.97], [7.686, 6.541, 11.078], [6.624, 10.304, 12.134], [5.859, 14.073, 2.179], [14.09, 10.116, 5.325], [6.557, 1.333, 4.781], [7.517, 0.266, 8.904], [14.629, 0.605, 5.256], [2.0, 10.057, 11.082], [4.161, 10.249, 3.233], [7.447, 4.538, 14.013], [11.149, 6.424, 8.831], [12.439, 12.837, 2.084], [6.888, 9.102, 5.614], [2.52, 2.003, 3.615], [5.409, 8.589, 14.109], [1.147, 1.897, 10.605], [14.56, 4.166, 2.466], [9.21, 0.212, 0.587], [4.624, 4.954, 5.408], [10.613, 10.059, 7.183], [12.345, 6.249, 5.354], [4.582, 10.944, 7.936], [4.39, 1.002, 0.71], [8.117, 11.111, 1.522], [14.321, 11.214, 14.218], [0.359, 7.525, 14.272], [7.332, 14.631, 13.436], [12.979, 3.486, 11.96], [1.386, 7.044, 4.271], [5.055, 2.282, 11.592], [0.151, 6.067, 10.162], [7.077, 3.318, 8.637], [11.095, 1.319, 3.475], [11.434, 5.799, 12.773], [3.787, 12.099, 14.064], [10.582, 0.701, 11.39], [3.037, 7.018, 8.115], [10.207, 9.676, 3.227], [12.597, 9.674, 10.449], [8.4, 12.81, 5.05]]}}, "run_times": ["melt and quench on a learned NEP in LAMMPS, and an anneal on PET-MAD-S 1.6, 6 runs (100 atoms): 1,169 to 1,877 s each on 4 vCPUs (AMD EPYC).", "r²SCAN+rVV10 relaxation in VASP, 6 runs (100 atoms): 411 to 1,979 s each on 16 vCPUs (AMD EPYC, Intel Xeon).", "r²SCAN response to a field in VASP, 3 runs (100 atoms): 2,071 to 3,984 s each on 16 vCPUs (AMD EPYC, Intel Xeon).", "r²SCAN+rVV10 force constants in VASP, 3 runs (100 atoms): 583 to 818 s each on 16 vCPUs (AMD EPYC).", "r²SCAN+rVV10 elastic constants in VASP, 6 runs (100 atoms): 784 to 2,289 s each on 16 vCPUs (AMD EPYC, Intel Xeon).", "HSE06 levels in VASP, 4 runs (100 atoms): 196 to 401 s each on 16 vCPUs (AMD EPYC, Intel Xeon).", "r²SCAN optical spectrum in VASP, 4 runs (100 atoms): 448 to 882 s each on 16 vCPUs (AMD EPYC, Intel Xeon).", "r²SCAN response to a field in VASP, with no result: 59 s on 16 vCPUs (Intel Xeon)."]}